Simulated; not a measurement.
{"formula": "AgHg2InS4", "space_group": "I-42m", "property": "Pockels effect", "method": {"name": "r²SCAN perturbation theory for χ⁽²⁾, the Raman tensors and the Born charges, and r²SCAN+rVV10 finite displacements for the vibrations at Γ, in a clamped cell at 0 K and at low optical frequency", "program": "The DFT code, with our own scripts for combining those by Veithen, Gonze and Ghosez's formula", "known_error": "The error of these figures isn't known, since our tests against measurement counted no such run."}, "notes": ["The values leave out spin–orbit coupling.", "The remaining notes are on the crystal's structure and ground state.", "The ground state's two gaps alone don't show whether spin–orbit coupling has inverted the bands.", "r²SCAN+rVV10 puts Cu's and Ag's filled d levels too high, so such a compound's gap is typically 0.6 to 1.1 eV too narrow, and can close."], "values": {"largest_r_pm_per_V": null, "largest_n3r_pm_per_V": null, "largest_n3r_over_the_permittivity_along_the_field_pm_per_V": null}, "structure": {"cell": {"a": 5.883, "c": 11.514}, "sites": [["Ag", "2a", 0, 0, 0], ["Hg", "4d", 0, 0.5, 0.25], ["In", "2b", 0, 0, 0.5], ["S", "8i", 0.2457, 0.2457, 0.3789]], "relaxed_in": "r²SCAN+rVV10", "starting_structure": "a calculated one from the Alexandria database"}, "ground_state": {"method": "r²SCAN+rVV10", "program": "dft", "energy_above_hull_meV_per_atom": 23, "magnetic_order": "none"}, "notes_on_the_results": {"notes": ["This run failed a check, so its figures are only in these notes, as calculated, and aren't given as values. In r²SCAN+rVV10 the gap is only 0.22 eV, which is too small for us to rely on a response of third order. In r²SCAN+rVV10 the least direct gap is only 0.22 eV, which is too small for us to rely on a response of third order. In r²SCAN+rVV10 the least direct gap is only 0.22 eV, which is too small for us to rely on the response to a field. The response to a field didn't converge with the k-points. The DFT code puts the error of ε∞ at 0.8.", "The electrons' response keeps r²SCAN's own gap, which is about 0.3 eV on its k-mesh, though a mesh can miss the band edges. The cell is clamped, as above its acoustic resonances, so the part that a piezoelectric strain adds is left out.", "r in pm/V, with its electrons' and its ions' parts in brackets, and x, y and z along a, b and c: r₄₁ = +11.0 (+2.58, +8.40), r₆₃ = +6.96 (+2.70, +4.26), and symmetry gives the rest.", "The largest coefficient for any polarisation of the light and direction of the field is 11.6 pm/V, for light polarised at θ = 48° from z and φ = 45° from x, and a field at θ = 70° from z and φ = 45° from x. The clamped permittivity along that field is 18.5.", "Of that coefficient, taken as positive, the electrons give +2.92 pm/V and the ions +8.66. The ions' largest parts come from the vibrations at 208 cm⁻¹ (+3.43 pm/V, with its kinetic energy 81% on S and 12% on In), 108 cm⁻¹ (+1.73 pm/V, with 38% on Ag, 28% on In and 27% on Hg) and 21 cm⁻¹ (+1.58 pm/V, with 42% on Ag, 41% on Hg and 11% on S).", "The electrons' refractive index n at low frequency is 2.972 for light polarised across c and 3.040 along it. A field E changes the refractive index n by −n³rE/2.", "The product n³r reaches 313 pm/V, for about the same light and field as r.", "The ratio of n³r to the clamped permittivity along the field reaches 17.1 pm/V, for light polarised at θ = 50° from z and φ = 45° from x, and a field at θ = 58° from z and φ = 45° from x. There n is 3.000, the clamped permittivity is 17.9, and r is 11.3 pm/V, of which the electrons give +2.99 pm/V and the ions +8.35. The ions' largest parts come from the vibrations at 208 cm⁻¹ (+3.06 pm/V, with its kinetic energy 81% on S and 12% on In) and 108 cm⁻¹ (+1.54 pm/V, with 38% on Ag, 28% on In and 27% on Hg)."]}, "run_times": {"this_property": ["r²SCAN DFPT Raman tensors and χ⁽²⁾ with their ground state (8 atoms, 4×4×4 k-mesh, 1,200-point non-uniform k-mesh for the field's response in a reduced basis): 54 min on 16 vCPUs (AMD EPYC).", "r²SCAN+rVV10 finite-difference Γ-point phonons with their ground state, 2 runs (8 atoms): 2.4 min (200 k-points) and 6.0 min (800 k-points) on 16 vCPUs.", "r²SCAN DFPT permittivity and Born charges with their ground state, 2 runs (8 atoms): 37 min (200 k-points, 4,992-point non-uniform k-mesh for the field's response in a reduced basis) and 49 min (800 k-points) on 32 vCPUs.", "Together these used 63 vCPU-hours."]}}